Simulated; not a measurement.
{"material": "amorphous Ge₃₀Si₁₇S₃₀Te₂₃", "family": "selector and phase-change alloys", "design": {"base": "Ge", "second": "Si", "second_percent": 17, "third": "Te", "third_percent": 23, "fourth": "S", "fourth_percent": 30}, "nominal_atomic_percent": {"Ge": 30.0, "S": 30.0, "Si": 17.0, "Te": 23.0}, "method": "One cell of this glass, which learned potentials quenched from the melt and DFT then relaxed. One cell's values scatter about the glass's. The melts were cooled under a load, which was chosen to bring six trial glasses near their measured densities. So fast a quench leaves more disorder than a real glass has, and the composition may really crystallise or unmix. VASP then calculated the cells in r²SCAN+rVV10 at one k-point, without spin. A cell counts as relaxed if no force is over 0.15 eV/Å. A learned potential proposes how the ions follow a strain or a field, and directions in which it slides are pinned. That can leave one cell's modulus a fifth too high. The moduli are Voigt's averages, an upper bound. Neighbours are counted within 0.4 Å of the sum of their covalent radii but not across four-membered rings, and their means are over the atoms. The mean bond length averages each kind of bond's median. The formation energy is from the elements' crystals and molecules, whose runs had their own cutoff and k-meshes, with no correction. The electrons' responses are plain r²SCAN's. The spectrum is of independent electrons on a finer mesh, with the empty bands raised by HSE06's shift. Tauc's line is fitted where α is 100,000 to 400,000 per cm. The index is at 1550 nm, from that spectrum alone. The index leaves out the defects' absorption, below the Tauc gap or under 0.25 eV in r²SCAN. A nearly gapless cell's index can be a fifth from the others'.", "check_against_measurements": {"summary": "Against measurements on chalcogenide films and glasses, this method's mean error, and its root-mean-square error in a change, were: density 3% low and 4% (32 cases, and 1 with no value); Young's modulus 14% low and 20% (32 cases); index 7% high and 11% (18 cases); dielectric constant κ 4% high and 24% (8 cases, and 2 with no value); Tauc gap 22% low and 29% (27 cases). Over amorphous materials of all sorts, they were 1% high and 2% for 50 bond lengths, and 1% high and 13% for 53 coordination numbers. Between like materials the Tauc gap did no better than predicting no change. There were too few cases to judge dielectric constant κ. No formation energy or thermal conductivity was compared.", "properties": {"density": {"bar": "met", "least_change_taken_as_resolved": "10%"}, "Young's modulus": {"bar": "missed, with an error in a change of 20%, against a bar of 13% and 44% for predicting no change", "least_change_taken_as_resolved": "22%"}, "refractive index": {"bar": "missed, with an error in a change of 11%, against a bar of 3.5% and 22% for predicting no change", "least_change_taken_as_resolved": "13%"}, "mean bond length": {"bar": "missed, with an error in a change of 2.7% among films, against a bar of 2% and 22% for predicting no change", "least_change_taken_as_resolved": "4%"}, "mean coordination number": {"bar": "missed, with an error in a change of 13% (15% among films), against a bar of 10% and 69% for predicting no change", "least_change_taken_as_resolved": "17%"}}, "failed": {"Tauc gap, between like materials": "an error in a change of 29%, against a bar of 9% and 24% for predicting no change"}}, "atoms_in_the_cell": {"Ge": 30, "S": 30, "Si": 17, "Te": 23}, "density_g_per_cm3": 3.768, "youngs_modulus_gpa": 20.473, "mean_coordination": 2.94, "mean_bond_length_angstrom": 2.434, "formation_energy_ev_per_atom": -0.181, "static_dielectric_constant": 12.297, "refractive_index": 3.054, "tauc_gap_ev": 1.101, "bulk_modulus_gpa": 14.743, "shear_modulus_gpa": 8.069, "electronic_dielectric_constant": 8.075, "hse06_gap_between_levels_at_gamma_ev": 0.862, "failures": [], "structure_from_the_learned_potential": {"cubic_cell_side_angstrom": 14.236, "positions_angstrom": {"Ge": [[7.55, 3.14, 13.175], [13.936, 5.698, 1.148], [4.245, 7.676, 7.408], [9.16, 1.654, 0.194], [0.344, 7.899, 0.174], [6.472, 4.346, 0.848], [3.546, 2.017, 4.526], [9.107, 11.521, 11.872], [11.651, 13.546, 0.315], [2.019, 11.873, 3.145], [9.581, 1.933, 2.76], [1.593, 3.929, 1.08], [3.162, 5.975, 5.908], [0.786, 10.304, 10.969], [11.309, 4.214, 12.568], [0.19, 3.471, 12.982], [4.249, 4.386, 4.278], [12.937, 13.443, 12.32], [0.402, 0.97, 13.118], [6.648, 4.171, 4.793], [3.271, 5.473, 2.294], [13.597, 12.408, 7.881], [14.023, 4.335, 5.128], [9.268, 3.398, 9.019], [10.885, 9.779, 12.541], [3.158, 7.976, 12.762], [12.293, 1.988, 9.159], [12.964, 9.817, 14.072], [13.825, 6.259, 3.561], [11.372, 1.907, 13.37]], "S": [[0.324, 0.539, 1.178], [11.766, 2.698, 2.07], [8.515, 13.077, 3.501], [7.094, 10.495, 11.935], [11.401, 6.802, 6.117], [8.596, 10.406, 5.271], [12.999, 9.562, 5.275], [12.532, 10.903, 10.679], [10.733, 8.091, 11.037], [6.548, 2.036, 5.611], [7.382, 2.01, 9.022], [10.695, 9.789, 7.911], [4.052, 1.628, 8.239], [7.354, 10.281, 8.337], [3.936, 13.035, 2.478], [11.844, 13.772, 7.038], [8.82, 5.424, 7.838], [6.414, 10.474, 2.432], [10.463, 7.91, 3.113], [2.364, 8.743, 0.627], [3.4, 10.196, 11.867], [5.664, 12.435, 5.478], [5.826, 2.433, 11.892], [9.583, 12.371, 9.858], [5.374, 4.606, 7.782], [12.613, 14.0, 3.94], [3.428, 10.264, 4.158], [8.452, 13.54, 7.021], [13.407, 8.133, 8.634], [6.051, 12.957, 9.651]], "Si": [[8.341, 10.944, 3.215], [12.175, 7.792, 4.383], [12.149, 8.59, 6.983], [12.614, 0.758, 2.045], [6.168, 10.835, 10.029], [4.968, 11.591, 3.618], [4.073, 2.357, 13.134], [7.049, 5.488, 6.737], [2.643, 2.308, 6.725], [11.84, 9.235, 9.632], [5.913, 2.53, 7.611], [9.982, 9.729, 2.04], [12.888, 0.9, 5.789], [4.236, 9.574, 10.019], [7.774, 12.381, 5.393], [7.83, 12.33, 8.655], [0.823, 0.827, 6.814]], "Te": [[8.955, 8.836, 0.0], [2.91, 0.172, 12.732], [0.545, 11.532, 13.391], [11.501, 6.01, 0.213], [13.077, 4.262, 10.623], [5.233, 6.647, 0.977], [2.664, 4.353, 12.413], [3.092, 9.964, 7.792], [10.72, 0.925, 11.029], [6.409, 7.781, 5.963], [12.105, 11.141, 1.943], [8.848, 4.811, 11.579], [4.811, 2.378, 1.35], [1.368, 4.591, 7.338], [4.751, 7.1, 9.916], [0.515, 7.634, 11.79], [11.802, 3.202, 5.868], [1.59, 12.821, 6.069], [8.985, 13.194, 14.129], [8.356, 4.463, 2.765], [1.035, 2.633, 3.625], [1.944, 7.36, 3.874], [0.414, 0.362, 9.305]]}}, "structure_relaxed_by_dft": {"cubic_cell_side_angstrom": 14.241, "positions_angstrom": {"Ge": [[7.44, 3.16, 13.168], [13.885, 5.701, 1.233], [4.173, 7.797, 7.524], [9.007, 1.675, 0.17], [0.292, 7.845, 0.165], [6.293, 4.346, 0.8], [3.661, 2.165, 4.433], [9.251, 11.462, 11.922], [11.742, 13.828, 14.238], [2.074, 11.737, 3.236], [9.672, 1.92, 2.689], [1.53, 4.022, 1.067], [3.124, 6.066, 5.992], [0.744, 10.181, 10.996], [11.342, 4.182, 12.624], [0.363, 3.456, 12.905], [4.215, 4.558, 4.283], [13.022, 13.324, 12.117], [0.462, 0.904, 12.913], [6.638, 4.32, 4.758], [3.185, 5.635, 2.303], [13.643, 12.433, 7.8], [14.001, 4.322, 5.017], [9.221, 3.657, 9.011], [10.843, 9.655, 12.733], [3.197, 7.925, 12.866], [12.118, 2.126, 9.07], [12.92, 9.744, 14.171], [13.767, 6.357, 3.587], [11.094, 1.822, 13.18]], "S": [[0.473, 0.671, 1.025], [11.848, 2.706, 1.96], [8.726, 13.091, 3.607], [7.256, 10.429, 11.976], [11.449, 6.541, 6.201], [8.62, 10.457, 5.416], [12.843, 9.441, 5.466], [12.598, 10.684, 10.67], [10.734, 7.937, 11.254], [6.513, 2.157, 5.552], [7.411, 2.163, 8.904], [10.553, 9.399, 8.106], [4.046, 1.693, 8.149], [7.303, 10.406, 8.355], [3.907, 13.017, 2.556], [11.909, 13.663, 6.774], [8.622, 5.773, 7.963], [6.508, 10.611, 2.483], [10.191, 7.812, 3.443], [2.271, 8.725, 0.692], [3.482, 10.171, 12.085], [5.774, 12.63, 5.493], [5.918, 2.25, 11.789], [9.802, 12.194, 9.885], [5.305, 4.727, 7.709], [12.747, 13.947, 3.701], [3.591, 10.262, 4.297], [8.544, 13.619, 7.133], [13.379, 7.884, 8.733], [6.323, 13.092, 9.909]], "Si": [[8.436, 10.961, 3.344], [12.032, 7.71, 4.513], [12.073, 8.339, 7.133], [12.752, 0.786, 1.852], [6.266, 10.947, 10.148], [5.052, 11.661, 3.704], [4.075, 2.284, 12.885], [6.985, 5.682, 6.711], [2.655, 2.331, 6.61], [11.829, 8.975, 9.762], [5.886, 2.664, 7.548], [10.003, 9.59, 2.232], [12.945, 0.812, 5.559], [4.317, 9.686, 10.221], [7.885, 12.459, 5.483], [7.977, 12.378, 8.764], [0.823, 0.857, 6.673]], "Te": [[8.926, 8.78, 0.157], [2.953, 0.068, 12.536], [0.455, 11.5, 13.4], [11.455, 5.952, 0.296], [13.049, 4.221, 10.615], [5.297, 6.734, 1.102], [2.745, 4.212, 11.959], [3.064, 10.078, 8.055], [10.371, 1.093, 10.807], [6.163, 7.894, 5.817], [12.144, 10.881, 2.119], [8.875, 4.841, 11.699], [4.611, 2.361, 1.149], [1.266, 4.56, 7.262], [4.964, 7.244, 9.966], [0.545, 7.522, 11.812], [11.807, 3.08, 5.662], [1.645, 12.824, 6.068], [9.093, 13.185, 14.136], [8.279, 4.407, 2.649], [1.102, 2.683, 3.499], [1.878, 7.465, 3.951], [0.291, 0.517, 9.167]]}}, "run_times": ["melt and quench on a learned NEP in LAMMPS, and an anneal on PET-MAD-S 1.6, 6 runs (100 atoms): 1,323 to 1,608 s each on 4 vCPUs (AMD EPYC).", "r²SCAN+rVV10 relaxation in VASP, 6 runs (100 atoms): 512 to 960 s each on 16 vCPUs (AMD EPYC, Intel Xeon).", "r²SCAN response to a field in VASP, 4 runs (100 atoms): 2,075 to 3,608 s each on 16 vCPUs (AMD EPYC, Intel Xeon).", "r²SCAN+rVV10 force constants in VASP, 4 runs (100 atoms): 386 to 826 s each on 16 vCPUs (AMD EPYC, Intel Xeon).", "r²SCAN+rVV10 elastic constants in VASP, 6 runs (100 atoms): 671 to 1,680 s each on 16 vCPUs (AMD EPYC, Intel Xeon).", "HSE06 levels in VASP, 4 runs (100 atoms): 147 to 284 s each on 16 vCPUs (AMD EPYC, Intel Xeon).", "r²SCAN optical spectrum in VASP, 4 runs (100 atoms): 436 to 946 s each on 16 vCPUs (AMD EPYC, Intel Xeon)."]}